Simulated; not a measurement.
{"formula": "Hf4GaC2Bi", "space_group": "P-6m2", "property": "orbital make-up of the electronic states", "method": {"name": "r²SCAN, with Löwdin's projections of the states", "program": "our DFT code", "known_error": "In our tests on 61 crystals, our DFT code and VASP agreed within 0.05 eV on a centre and 1 point on a share nine times in ten, but another choice of orbitals often changes a share by 10 to 60% of itself, and typically moves a centre by 0.1 eV, or by 0.3 for an early metal's d and 0.7 for a metal's p."}, "notes": ["Our DFT code projects the states on free atoms' orbitals, made orthogonal by Löwdin's method, and our own script averages over energy, so counts and shares are approximate.", "A shell's centre is the mean energy of the middle 80% of its filled states, over all its element's atoms, and its marks are the means around their 10% and 90% points. Its count includes its share of the bonds, so a formally empty shell has one too.", "Energies are from the Fermi level, and states are counted down to −17 eV. A shell may have gaps between its marks, so its centre is a mean and needn't be a level. Weight in a distant band can pull a mark far out, and the centre too.", "Densities of states are of both spins, and are converged to about 5%, except beside narrow peaks and in dips. Those at the Fermi level are averaged over about 0.1 eV, so beside a steep edge they take in its tail.", "The rest of the states lies in shells that aren't named, such as most elements' outer s, or in no orbital, as between the atoms. Most metals' empty p shells aren't projected on, so their neighbours' counts and shares take in part of that weight.", "These states are calculated without spin–orbit coupling, which would split Bi 6p and Hf 5d."], "values": {"filled_shells": {"Hf 5d": {"electrons_per_atom": 3.0, "centre_eV": null, "lower_mark_eV": null, "upper_mark_eV": -0.7}, "Ga 4s": {"electrons_per_atom": 1.2, "centre_eV": -6.05, "lower_mark_eV": -8.2, "upper_mark_eV": -3.2}, "Ga 4p": {"electrons_per_atom": 2.2, "centre_eV": -2.26, "lower_mark_eV": -6.5, "upper_mark_eV": -0.9}, "C 2p": {"electrons_per_atom": 3.3, "centre_eV": -3.87, "lower_mark_eV": -5.6, "upper_mark_eV": -2.8}, "Bi 6s": {"electrons_per_atom": 1.7, "centre_eV": -11.97, "lower_mark_eV": -13.9, "upper_mark_eV": -7.1}, "Bi 6p": {"electrons_per_atom": 3.4, "centre_eV": -4.02, "lower_mark_eV": null, "upper_mark_eV": -1.2}}, "states_at_the_fermi_level_per_eV_per_atom": 0.26, "mean_states_per_eV_per_atom_in_ranges_from_the_fermi_level": {"−1.5 to 0 eV": 0.36, "−0.3 to 0 eV": 0.32, "0 to 0.3 eV": 0.36, "0 to 1.5 eV": 0.46}, "shares_at_the_fermi_level_percent": {"Hf 5d": 65, "Bi 6p": 18, "Ga 4p": 6, "C 2p": 4, "Bi 6s": 1, "Ga 4s": 1, "the rest": 4}, "states_at_the_fermi_level_per_eV_per_atom_of_its_element": {"Hf 5d": 0.34, "Ga 4s": 0.021, "Ga 4p": 0.12, "C 2p": 0.04, "Bi 6s": 0.023, "Bi 6p": 0.37}}, "structure": {"cell": {"a": 3.348, "c": 14.12}, "sites": [["Hf", "2g", 0, 0, 0.3284], ["Hf", "2h", "1/3", "2/3", 0.1565], ["Ga", "1a", 0, 0, 0], ["C", "2i", "2/3", "1/3", 0.2436], ["Bi", "1d", "1/3", "2/3", 0.5]], "relaxed_in": "r²SCAN", "starting_structure": "a calculated one from the Open Quantum Materials Database"}, "ground_state": {"method": "r²SCAN", "program": "our DFT code", "energy_above_hull_meV_per_atom": 55, "magnetic_order": "none"}, "notes_on_the_results": {"notes": ["Part of Hf 5d lies far down, among the s bands, which pull its lower mark down to −8.7 eV, and can pull its centre too, which comes out at −3.16 eV, so neither is given as a value.", "Part of Bi 6p lies far down, among the s bands, which pull its lower mark down to −7.4 eV, so that isn't given as a value.", "Within 1.5 eV of the Fermi level the density of states, per eV and atom and averaged over about 0.1 eV, is highest (0.62) at the lower end of that range. Within 1.5 eV of the Fermi level it is lowest (0.26) at the Fermi level."]}, "run_times": {"this_property": ["Our DFT code, r²SCAN single point with density of states (8 atoms, 432 k-points, 2,645-point k-mesh for the density of states): 82 s on 4 vCPUs (AMD EPYC)."]}}